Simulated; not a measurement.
{"film": "amorphous In–Ga–Zn oxide (In:Ga:Zn = 1:2:1)", "defect": "an added water molecule", "series": "Water molecules in amorphous In–Ga–Zn oxide (In:Ga:Zn = 1:2:1), from site to site", "method": "Plane-wave PAW DFT in our DFT code, at the one k-point (¼, ¼, ¼) and at the film's own fixed lattice. r²SCAN found the structures, with the middle of a smooth cutoff at 330 eV in the searches and then at 540 eV. HSE06, DD-PBE0 and HISS are single points at those structures, at 510 eV. DD-PBE0 has 1/ε∞ = 0.287 of exact exchange, by the film's calculated ε∞, and HISS is a double range-separated hybrid. An even number of electrons was relaxed without spin, and then tested for a lower magnetic state in r²SCAN, but not in the hybrids. \"HSE06, relaxed\" is no single point, but has each structure converged again in HSE06. At each charge DFT relaxed starting structures about the site. Where a first round of those gave a form of the wanted sort, with an even number of electrons, a learned potential proposed more. The lowest form of that sort was taken, which needn't be the lowest in the cell. Where hops were searched, it then settled, step by step, into any lower minimum that it reaches with its charge kept, either over less than 0.2 eV or, if that minimum is no hop away, by a way no higher than its lowest hop. The film wasn't annealed about it. Only the neutral molecule was searched, whole or split into two hydroxyls. For those, each H in turn was also tried on every O within 6 Å of the chosen one, so they needn't be neighbours. The first starts lay within about 3.5 Å of the chosen O, and were followed wherever they relaxed to. No dispersion correction was added, which would lower a molecule's energy in the film. Its turning and rattling are treated as harmonic vibrations, which is crude in a wide void. A formation energy counts from the free molecule at rest. The edges are from a 2×2×2 mesh through Γ. Electrons that spread over more than a quarter of the atoms are the band's, and give no value. Atoms' charges and spins, lengths and harmonic wavenumbers are r²SCAN's, the last with all but the defect's own atoms held. A free energy adds the ideal gases, those atoms' modes and an O₂'s spin states, less the chosen O's three modes for each O of the film that those atoms include or replace, and no other change in the film's vibrations or edges. To see whether the glass itself had relaxed, each of r²SCAN's forms was undone and relaxed, which can miss a gain. A form one hop away wasn't, and may include one. It's the end of a hop that was recorded, and others may end lower. In, Ga and Zn count as bonded to O, F or N within 2.65, 2.35 and 2.5 Å, and to Cl within 0.35 more. Two anions are bonded within 2.1 Å, or 2.3 with Cl. A metal's count of O leaves out an added O₂. Its bond to O is broken or made if it passes that length by 0.15 Å on both sides. Coordinates are in Å from the middle of the defect's anions, or from the O that has most of a lone hole, as are a form's distances to the chosen site and to other forms. The film's change leaves out any atom that is added or taken out, with its bonds.", "film's_making": "The film is modelled by 8 cubic, periodic and stoichiometric cells of 171 atoms, with no surface and no hydrogen of their own. A learned potential cooled each from a melt, at 10 K/ps from 1,900 to 700 K, at no pressure. r²SCAN relaxed the cells to zero pressure, though a cube keeps a shear stress of about 1 GPa, and aged them: it put a vacancy (neutral, and +2) or a proton at each O, or a hydride beside each metal atom, relaxed, undid that and relaxed again, and kept any form that was over 0.04 eV lower with no O–O or metal–metal bond. A wider search can still find lower ones. A sputtered or ALD film isn't made so, and its structure may differ.", "known_errors": "At 30 sites of ten such defects in three compositions, r²SCAN's search was repeated with up to twice the starts and other random shakes. Of their 55 forms, 51 kept their energy within 0.05 eV. The other four differed by 0.3 to 0.5 eV (20 to 35% of r²SCAN's mean gap), two each way, so a search can miss a lower form. In cells four times as large, relaxed again in r²SCAN at the lower cutoff and with no new search, 55 formation energies moved by 0.13 eV, and 39 levels by 0.12 (root mean squares; both about 9% of that gap). Those of charged added O, of two holes and of two trapped electrons moved by up to 0.5. At the same structures, 16 r²SCAN levels differed in VASP by 0.04 eV, and 47 formation energies by 0.08 (root mean squares; 3 and 6% of that gap).", "lab_check": "No energy or level of this defect in an amorphous film was compared with a measurement, so those and their trends with composition are unchecked. In crystals, the enthalpies of making Zn(OH)₂, GaOOH and In(OH)₃ from their metals' oxides and water vapour were compared with measured ones, at 298 K and with r²SCAN's harmonic modes. HSE06's were 20% off (0.14 eV for each H₂O; a root mean square), within our bar of 0.2 eV, DD-PBE0's 19%, HISS's 18% and r²SCAN's 6%. HSE06's changes between metals were off by 97% of the measured changes (0.2 eV), which misses our bar of 50%, mostly as it binds GaOOH's water too weakly. The other hybrids' were about as far off, and r²SCAN's by 25%.", "cell": {"atoms": "In18 Ga36 Zn18 O99", "side_Å": 13.03, "film's_density_g/cm³": 5.66}, "site": "cell 5, site 112, an O that was chosen beside its cell's widest void, though its defect then led to a lower form of the cell", "cell's_gap_eV": {"r²SCAN": 1.7, "HSE06": 2.81, "DD-PBE0": 3.88, "HISS": 3.78, "HSE06, relaxed": 2.85}, "charges": [{"charge": "0", "starting_structures": "180", "it_is": "two hydroxyls", "its_anions": [{"atom": "O", "its_metals_(and_how_many_O_each_has)": "Ga at 1.96 Å (5 O), Ga at 1.98 Å (5 O)", "Bader_charge_e": -1.33}, {"atom": "O", "its_metals_(and_how_many_O_each_has)": "In at 2.22 Å (6 O), In at 2.27 Å (5 O), In at 2.28 Å (6 O)", "Bader_charge_e": -1.27}], "hydrogen": [{"nearest_O_Å": 0.987, "next_O_Å": 1.72, "between_those_O_Å": 2.67, "nearest_O's_metals": "Ga at 1.96 Å (5 O), Ga at 1.98 Å (5 O)", "other_H_Å": 5.324, "Bader_charge_e": 0.62}, {"nearest_O_Å": 0.971, "next_O_Å": 2.33, "between_those_O_Å": 2.72, "nearest_O's_metals": "In at 2.22 Å (6 O), In at 2.27 Å (5 O), In at 2.28 Å (6 O)", "other_H_Å": 5.324, "Bader_charge_e": 0.59}], "from_the_chosen_site_Å": 5.03, "film's_change": {"furthest_move": "O by 1.07 Å", "move_over_0.5_Å": "1 O", "bonds_made": "1 Zn–O"}, "atoms_within_3.5_Å_xyz": "O -0.83 0.84 0.22; Zn 0.77 0.61 -1.20; O 0.82 -1.38 -1.19; Ga -2.23 -0.42 -0.08; In -0.36 0.24 2.30; H 2.19 0.13 1.22; O -1.81 -0.59 -1.99; O 1.81 0.59 1.99; O 2.18 1.78 -0.43; O -1.84 -2.29 -0.16; Ga -0.76 -2.25 -1.74; Ga -1.20 2.73 0.44; H -1.50 0.10 -2.62; O -2.23 -0.71 1.95; O 0.12 -1.82 2.44; Ga 2.20 -2.52 -0.75", "its_own_atoms'_wavenumbers_cm⁻¹": [3656, 3230, 1029, 931, 824, 788, 487, 415, 405, 331, 304, 231], "formation_energy_eV": {"r²SCAN": -1.78, "HSE06": -1.46, "DD-PBE0": -1.52, "HISS": -1.66, "HSE06, relaxed": -1.47}, "to_add_for_a_free_energy_eV": {"against": "0.01 bar of H₂O", "100 °C": 0.85}, "lowest_form_of_the_other_sort": {"it_is": "a whole molecule", "its_anions": [{"atom": "O", "its_metals_(and_how_many_O_each_has)": "In at 2.16 Å (5 O)", "Bader_charge_e": -1.31}], "hydrogen": [{"nearest_O_Å": 1.024, "next_O_Å": 1.49, "between_those_O_Å": 2.47, "nearest_O's_metals": "In at 2.16 Å (5 O)", "other_H_Å": 1.66, "Bader_charge_e": 0.65}, {"nearest_O_Å": 1.007, "next_O_Å": 1.63, "between_those_O_Å": 2.6, "nearest_O's_metals": "In at 2.16 Å (5 O)", "other_H_Å": 1.66, "Bader_charge_e": 0.64}], "from_the_chosen_site_Å": 2.29, "film's_change": {"furthest_move": "O by 2.16 Å", "move_over_0.5_Å": "6 O, 1 In, 1 Zn and 1 Ga", "bonds_broken": "4 In–O, 1 Ga–O and 2 Zn–O", "bonds_made": "3 In–O, 1 Ga–O and 1 Zn–O"}, "its_own_atoms'_wavenumbers_cm⁻¹": [2899, 2584, 1648, 1064, 990, 861, 444, 274, 151], "formation_energy_eV": {"r²SCAN": -1.1, "HSE06": -0.71, "DD-PBE0": -0.7, "HISS": -0.66, "HSE06, relaxed": -0.7}, "to_add_for_a_free_energy_eV": {"against": "0.01 bar of H₂O"}}}], "two_hydroxyls_over_the_whole_molecule_eV": {"r²SCAN": -0.68, "HSE06": -0.76, "DD-PBE0": -0.82, "HISS": -0.99, "HSE06, relaxed": -0.76}, "notes": ["Adding this defect and undoing it lowered the cell by 0.09 eV in r²SCAN, so the search began again from the lower cell, in which the chosen O may have moved, and all values are counted from that.", "At charge 0, a lower form of at least one sort was kept from the search before that. Its film's change may include the difference between the two cells.", "In the form of the other sort, the film doesn't go back once the defect is undone, but in r²SCAN stays 0.09 eV over where it began."], "note_on_the_runs": "A run of rough relaxations has up to four, with the time of all and the steps of the longest.", "run_times": ["rough r²SCAN relaxations of a search, in our DFT code, 102 runs (171 to 174 atoms): 139 to 2,117 s each on 4 vCPUs (AMD EPYC, Intel Xeon).", "relaxations with a learned potential, and not DFT, 2 runs (174 atoms): 7 to 8 s each on one shared H100.", "r²SCAN relaxation and single point, in our DFT code, 5 runs (171 to 174 atoms): 201 to 587 s each on 8 vCPUs (AMD EPYC, Intel Xeon).", "single points in HSE06, DD-PBE0, HISS, with the search for lower states, in our DFT code, 3 runs (171 to 174 atoms): 40 to 74 s each on one H100.", "HSE06 relaxation and single point, in our DFT code, 3 runs (171 to 174 atoms): 28 to 38 s each on one H100.", "r²SCAN force constants by finite differences, in our DFT code, 3 runs (171 to 174 atoms): 594 to 2,375 s each on 8 vCPUs (AMD EPYC, Intel Xeon).", "the molecule H₂O in each method, with its modes, in our DFT code (3 atoms): 421 s on 8 vCPUs (Intel Xeon).", "rough r²SCAN relaxations of a search, in our DFT code (171 atoms): 49 s on 8 vCPUs (AMD EPYC).", "single points in r²SCAN, HSE06, DD-PBE0, HISS, with the search for lower states, in our DFT code (171 atoms): 145 s on one H100.", "single points in HSE06, with the search for lower states, in our DFT code (171 atoms): 44 s on one H100."]}